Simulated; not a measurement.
{"formula": "Rb2La2TiS6", "space_group": "C2/m", "property": "spin–orbit splittings at the band edges", "method": {"name": "r²SCAN with spin–orbit coupling", "program": "dft", "known_error": "In our tests on 11 semiconductors with no atom heavier than tellurium, r²SCAN's split-off energies were typically 5% under the measured ones (in Carrier and Wei, arXiv:cond-mat/0403409), while its gaps are usually too narrow, and its spin splittings have had only one test against measurement (Sakano et al., arXiv:1205.3005)."}, "notes": ["The bands, and so the gap, were made self-consistent with spin–orbit coupling, with no atom moved.", "The crystal has an inversion, which with time reversal keeps every level twofold, so no band's spins are split.", "Coordinates of k are in the reciprocal axes of the conventional cell.", "The remaining notes are on the crystal's structure and ground state.", "The gap in r²SCAN+rVV10 is typically 20 to 30% too narrow, by our tests."], "structure": {"cell": {"a": 7.063, "b": 11.981, "c": 8.046, "beta": 107.51}, "sites": [["Rb", "4g", 0, 0.1736, 0], ["La", "4h", 0, 0.3341, 0.5], ["Ti", "2c", 0, 0, 0.5], ["S", "4i", 0.2227, 0, 0.3141], ["S", "8j", 0.2118, 0.1472, 0.6875]], "relaxed_in": "r²SCAN+rVV10", "starting_structure": "a calculated one from the Alexandria database"}, "values": {"r²SCAN_gap_without_the_coupling_eV": 1.85, "r²SCAN_gap_with_the_coupling_eV": 1.82, "valence_top_at": "Γ", "conduction_bottom_at": "zone-boundary point k = (0, 1, 0)", "valence_spin_splitting_meV": 0, "valence_spin_splitting_coefficient_α_eV_Å": 0, "conduction_spin_splitting_meV": 0, "conduction_spin_splitting_coefficient_α_eV_Å": 0}, "ground_state": {"method": "r²SCAN+rVV10", "program": "dft", "energy_above_hull_meV_per_atom": 106, "magnetic_order": "none"}, "notes_on_the_results": {"notes": ["Without the coupling, neither edge is a threefold level that lies clear of the other bands, so no split-off energy is given."]}, "run_times": {"this_property": ["r²SCAN single point, 2 runs (11 atoms): 14 s (30 k-points) and 29 s (135 k-points) on 4 vCPUs (Intel Xeon).", "r²SCAN single point with band energies (11 atoms, 30 k-points, bands at 77 k-points): 8 s on 16 vCPUs (Intel Xeon).", "r²SCAN single point with band energies (11 atoms, 30 k-points, bands at 10 k-points): 18 s on 4 vCPUs (Intel Xeon).", "r²SCAN+SOC single point with band energies (11 atoms, 30 k-points, with a search for the band edges over many further k-points): 22 s on 16 vCPUs (Intel Xeon).", "Together these used 12 vCPU-minutes."]}}